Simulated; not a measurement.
{"formula": "ReB2", "space_group": "P6_3/mmc", "property": "the elastic constants, and the bulk, shear and Young's moduli", "method": {"name": "small strains, starting from the crystal as relaxed in r²SCAN+rVV10", "program": "our DFT code", "run_in": "r²SCAN+rVV10", "as_run": ["Our DFT code strained the relaxed crystal, in r²SCAN+rVV10."], "in_general": "The cell is strained slightly along each independent direction, its atoms are relaxed, and the elastic constants are read from the stresses, in the ground state's own method and magnetic order. The moduli are Hill's means for a dense polycrystal at 0 K. They say how a perfect crystal gives at first, and nothing of when it yields or breaks. Our DFT code, VASP or ABINIT gives the forces and stresses, and our own scripts fit the constants to them. Outside our DFT code they also relax the atoms, and they correct VASP's stress for its cutoff."}, "notes": ["Our DFT code strained the relaxed crystal, in r²SCAN+rVV10."], "structure": {"cell": {"a": 2.898, "c": 7.456}, "sites": [["Re", "2c", "1/3", "2/3", 0.25], ["B", "4f", "1/3", "2/3", 0.5481]], "relaxed_in": "r²SCAN+rVV10", "starting_structure": "a measured one from the Crystallography Open Database"}, "values": {"bulk_modulus_in_GPa": 359, "shear_modulus_in_GPa": 295, "Young's_modulus_in_GPa": 694}, "notes_on_the_results": {"notes": ["Elastic constants in GPa (atoms relaxed under strains of about 2%, x along a and y in the plane of a and b): C₁₁ = 681, C₁₂ = 163, C₁₃ = 127, C₃₃ = 1088, C₄₄ = 282.", "A polycrystal, by Hill's mean: bulk modulus 359 GPa, shear modulus 295 GPa, Young's modulus 694 GPa, Poisson's ratio 0.18."]}, "run_times": {"this_calculation": ["Our DFT code, r²SCAN+rVV10 relaxation in a fixed cell for the elastic constants, 4 runs (6 atoms, 4,761 k-points): from 5 s (3 steps) to 68 s (4 steps) on 16 vCPUs, summing to 1.9 min."]}}